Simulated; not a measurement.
{"formula": "CaCr2O4", "space_group": "Fd-3m", "property": "magnetic ground state among collinear orders", "method": {"name": "r²SCAN+U (U = 1 eV on Cr)", "program": "dft", "known_error": "On oxides and halides with a U in our tests, it told rightly whether a magnet has a net moment or is an antiferromagnet in 158 of 184, missed measured ordered moments by 0.3 μB on average, and gave an order to 10 of 11 that really have none. Its competing phases and elements may have used any of our builds. Put on one zero, their energies agreed within 0.13 meV per atom in nine of ten, but about one magnetic run in fifty ended in another state."}, "notes": ["The moments are spins alone, and a site's is that within a sphere whose radius is about 0.4 of its atom's shortest bond.", "In our tests on oxides, the gap in r²SCAN with a U missed measured ones by 0.5 eV on average, and was about as often too wide as too narrow."], "caution": "Some of these results are doubtful; see the notes after them.", "values": {"magnetic_order": "ferromagnetic", "kind_of_order_is_decided_in_this_method": true, "net_moment_μB_per_formula_unit": 6.0, "magnetisation_T": 0.85, "site_moments_μB": {"Cr": 2.5}, "list_of_orders": [{"order": "parallel spins", "energy_meV_per_magnetic_atom": 0}, {"order": "spins opposed in 1/4 of the Cr–Cr pairs at 3.07 Å and half at 5.32 Å", "energy_meV_per_magnetic_atom": 2.4}, {"order": "spins opposed in 1/3 of the Cr–Cr pairs at 3.07 Å and 2/3 at 5.32 Å", "energy_meV_per_magnetic_atom": 3.1}, {"order": "spins opposed in half of the Cr–Cr pairs at 3.07 Å and half at 5.32 Å", "energy_meV_per_magnetic_atom": 6.6}]}, "measured": ["Measured on CaCr2O4 (Pnma): ordered moment 2.88 μB (for Cr, 1.5 K, neutron powder diffraction)."], "structure": {"origin_choice": 2, "cell": {"a": 8.694}, "sites": [["Ca", "8a", 0.125, 0.125, 0.125], ["Cr", "16d", 0.5, 0.5, 0.5], ["O", "32e", 0.2692, 0.2692, 0.2692]], "relaxed_in": "r²SCAN+U (U = 1 eV on Cr)", "starting_structure": "a calculated one from the Open Quantum Materials Database"}, "ground_state": {"method": "r²SCAN+U", "program": "dft", "energy_above_hull_meV_per_atom": 67}, "notes_on_the_results": {"notes": ["By their coarse meshes of k-points, the list's energies can be several meV off.", "The crystal lies 67 meV per atom above another structure of this formula, a measured one (COD 2002210) in space group Pnma.", "This is the lowest state found from seven collinear starts. The list's distances and energies, per Cr, are from rougher runs with fewer k-points, on the structure relaxed from parallel spins. With the two compared states relaxed and with the full k-points, the best other state lies 1.8 meV per Cr higher. The list leaves out further states, from +7.5 up."]}}